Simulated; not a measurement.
{"fragment": "C2H4", "formula": "C2H4", "face": "HfSi(210)", "about": "Part of a network of reactions for the thermal atomic layer deposition of HfSi on itself. The slab was cut from the crystal at rev-vdW-DF2's lattice (a = 6.878, b = 3.778, c = 5.234 Å), and is 6.0 Å thick, with its lowest 42% of atoms held and Si outermost. In rev-vdW-DF2 it had the lowest surface energy of 39 endings of 9 low-index faces that aren't polar, each in its smallest cell, at chemical potentials midway between those of the film's equilibria with its two neighbouring solids. In rev-vdW-DF2's tests of this slab with Cl, CO and an adatom, a finer k-mesh than the energies' moved an energy of adsorption by up to 0.004 eV (0.2%), a wider cell (where the site was the same) by 0.009 eV (0.5%), and more held layers by 0.07 eV (4.1%), where the percentages are of those energies' mean size.", "method": "Plane-wave PAW DFT. rev-vdW-DF2 made the structures and vibrations, from starts that learned potentials proposed, and r²SCAN+rVV10, optB88-vdW and RPBE are single points on those structures. optB88-vdW is close kin to rev-vdW-DF2, so their agreement shows little, and RPBE has no dispersion, so it binds large fragments too weakly. A star marks what is adsorbed. Each fragment is alone in its cell on a clean face, where a film that grows is crowded and rough. Energies are electronic, with no zero-point energy unless they say so. The slab is Hf24Si24, with its lowest 20 atoms held, in a cell of 1.07 nm² by 22.5 Å, with a dipole correction. Its k-mesh is 2×2 shifted for structures and 3×3 for energies, which are extrapolated from a Gaussian smearing of 0.2 eV. Each energy had a search for lower electronic states. rev-vdW-DF2's also tested for a magnet, and the other methods have spin only where it found one. Free molecules and solids were relaxed in rev-vdW-DF2 too, in cells and meshes of their own, and each method has one cutoff for them and the slab. Atoms count as bonded within 1.22 times the sum of their covalent radii plus 0.1 Å, and hollows of different stacking aren't told apart. Wavenumbers are with the slab held still, so by the reduced mass the stretch of a bond to one of its atoms is too low, by up to about half where that atom is much the lighter.", "search": "The learned potential PET-MAD relaxed 40 starts, which were made by docking it at random sites. It then tried 16 changes to the lowest. Another learned potential relaxed 96 more starts. DFT relaxed 5 of the proposed structures.", "known_errors": ["Against 9 binding energies of H, O and small molecules on Ru, Rh and Ir, derived from measurements, the mean absolute error was 0.33 eV (29% of the mean size) in rev-vdW-DF2, 0.49 (43%) in r²SCAN+rVV10, 0.33 (29%) in optB88-vdW and 0.29 (25%) in RPBE. In rev-vdW-DF2, all of them were too strong. RPBE's error is mostly that of NH₃ and two alkanes, which it binds too weakly or not at all. In rev-vdW-DF2, 7 differences between them of over 0.2 eV (0.61 on average) were 25% off, and 100% had the right sign. So rev-vdW-DF2 missed our pass mark (0.2 eV and 25%, with differences under 50% off and 85% right in sign). Trends between faces are barely tested. No measured case had a halogen, a precursor or a large ligand, or was on Mo or a compound.", "A random 75 early fragments were searched again, about three times as hard and from another seed. In rev-vdW-DF2 that found a state over 0.1 eV lower (3% of a mean formation energy) in 6 of them, by at most 0.8 eV. The larger ones among them had had about 50 to 65 starts on PET-MAD, where later ones have 112."], "adsorption_energy_eV": {"reaction": "C2H4(g) → C2H4*", "rev-vdW-DF2": -0.83, "r²SCAN+rVV10": -0.89, "optB88-vdW": -0.85, "RPBE": -0.27, "range": "0.62 eV, 87% of their mean size (0.06 eV without RPBE)", "signs": "agree"}, "formation_energy_eV": {"reaction": "2 CH4(g) → C2H4* + 2 H2(g)", "rev-vdW-DF2": 1.53, "r²SCAN+rVV10": 1.73, "optB88-vdW": 1.46, "RPBE": 2.16, "range": "0.70 eV, 41% of their mean size (0.27 eV without RPBE)", "signs": "agree"}, "desorption": {"about": "Whole, by detailed balance with an ideal gas, assuming that every collision sticks with no barrier, on 15 sites a nm². It may react sooner. The adsorbate's atoms vibrate harmonically on a rigid slab, with imaginary modes and those under 50 cm⁻¹ raised to that, which understates the entropy of what is loosely bound.", "°C": [200, 300, 400], "rev-vdW-DF2_zero_point_change_on_adsorbing_eV": 0.04, "free_energy_of_adsorption_at_10_Pa_eV": {"rev-vdW-DF2": [0.28, 0.5, 0.72], "r²SCAN+rVV10": [0.23, 0.44, 0.66], "optB88-vdW": [0.26, 0.48, 0.7], "RPBE": [0.85, 1.07, 1.28]}, "log10_rate_constant_per_s": {"rev-vdW-DF2": [7.2, 8.6, 9.5], "r²SCAN+rVV10": [6.6, 8.1, 9.1], "optB88-vdW": [7.0, 8.4, 9.3], "RPBE": [13.2, 13.5, 13.7], "range": [6.6, 5.4, 4.6], "range_without_RPBE": [0.6, 0.5, 0.4]}}, "in_rev-vdW-DF2": {"bonded": "C to 1 Hf (×2)", "bonds_to_the_slab_Å": {"C1–Hf(s)": [2.75], "C4–Hf(s)": [2.65]}, "own_bonds_Å": {"C1–H2": 1.09, "C1–H3": 1.09, "C1–C4": 1.36, "C4–H5": 1.09, "C4–H6": 1.09}, "bader_charge_e": -0.14, "bader_charges_e": {"C1": -0.14, "H2": 0.04, "H3": 0.05, "C4": -0.17, "H5": 0.05, "H6": 0.04}, "work_function_eV": {"clean": 4.4, "with_it": 4.15}, "d_band_centre_of_the_bonded_atoms_when_clean_eV": 1.36, "largest_move_of_a_slab_atom_Å": 0.13, "wavenumbers_cm-1": "49 71 100 183 276 393 794 854 880 934 1191 1275 1409 1537 3044 3046 3123 3145", "poses_and_their_eV_above_it_on_the_structures_mesh": [["C to 1 Hf (×2)", 0.0], ["C to 1 Hf (×2)", 0.02], ["C to 1 Hf; C to 2 Hf and 1 Si; H to 1 Hf", 0.05]], "structure_Å": "C1 0.00 0.00 2.23; H2 1.09 -0.05 2.27; H3 -0.54 -0.95 2.23; C4 -0.66 1.19 2.33; H5 -1.74 1.23 2.45; H6 -0.11 2.13 2.45; Hf(s) -0.48 0.95 -0.31"}, "run_times": ["a search for a fragment's poses with the learned potential PET-MAD (54 atoms): 120 s on 16 vCPUs (AMD EPYC).", "relaxations with a learned potential, and not DFT (54 atoms): 11 s on one shared H100.", "rev-vdW-DF2 relaxation of a slab, 6 runs (48 to 54 atoms): 69 to 574 s each on 16 vCPUs (AMD EPYC, Intel Xeon).", "rev-vdW-DF2 single point on a slab, with a search for lower electronic states, 3 runs (48 to 54 atoms): 25 to 248 s each on 16 vCPUs (AMD EPYC, Intel Xeon).", "r²SCAN+rVV10 single point on a slab, with a search for lower electronic states, 2 runs (48 to 54 atoms): 90 to 172 s each on 16 vCPUs (AMD EPYC, Intel Xeon).", "optB88-vdW single point on a slab, with a search for lower electronic states, 2 runs (48 to 54 atoms): 50 to 104 s each on 16 vCPUs (AMD EPYC, Intel Xeon).", "RPBE single point on a slab, with a search for lower electronic states, 2 runs (48 to 54 atoms): 24 to 94 s each on 16 vCPUs (AMD EPYC, Intel Xeon).", "rev-vdW-DF2 force constants of an adsorbate by finite differences in the DFT code (54 atoms): 891 s on 16 vCPUs (Intel Xeon)."]}